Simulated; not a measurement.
{"formula": "K6IBr5", "space_group": "C2/m", "property": "lattice thermal conductivity", "of": {"temperature_K": 600}, "method": {"name": "the phonons' Boltzmann equation with three-phonon, four-phonon and isotope scattering, and wave-like tunnelling between branches, on forces from r²SCAN+rVV10", "program": "The DFT code, phono3py 4.13 and FourPhonon 1.3, with our own scripts for the force constants", "known_error": "In our tests near 300 K, some in PBEsol, crystals that were too anharmonic for this method or had imaginary modes came out at 0.3 to 4 times the measured value."}, "notes": ["I and Br are ordered here on sites with like surroundings, over which a real sample may mix them at random. The conductivity is the ordered model's. Scattering by disorder is left out, so the disordered alloy's may be several times lower, above all where it mixes unlike masses.", "An element's sites are numbered in the order in which the structure lists them.", "Wavevectors q are in the reciprocal axes of the conventional cell. After ≡ comes the shortest equivalent one.", "The values leave out spin–orbit coupling.", "The remaining notes are on the crystal's structure and ground state.", "The gap of a halide in r²SCAN+rVV10 is typically 25 to 35% too narrow, by our tests.", "With spin–orbit coupling a gap in r²SCAN+rVV10 is usually too narrow, so it needn't be nearer the real one than the gap without."], "caution": "Some of these results are doubtful; see the notes after them.", "structure": {"cell": {"a": 8.112, "b": 14.046, "c": 8.109, "beta": 109.51}, "sites": [["K", "4i", 0.2597, 0, 0.7445], ["K", "8j", 0.2421, 0.3275, 0.7441], ["I", "2a", 0, 0, 0], ["Br", "2d", 0, 0.5, 0.5], ["Br", "4g", 0, 0.3331, 0], ["Br", "4h", 0, 0.1636, 0.5]], "relaxed_in": "r²SCAN+rVV10", "starting_structure": "a calculated one from the Alexandria database"}, "values": {"conductivity_W_per_m_K": null}, "ground_state": {"method": "r²SCAN+rVV10", "program": "dft", "energy_above_hull_meV_per_atom": 5, "magnetic_order": "none"}, "notes_on_the_results": {"notes": ["The conductivity isn't settled, since in displacements as large as thermal motion's at 600 K the cubic forces are 46.4% of the harmonic ones, and we trust force constants of the lattice at rest only up to 30%. The fitted force constants give no imaginary phonon.", "Its phonons' widths are on average 13.0% of their frequencies, where we trust this perturbation theory only up to 8%. Without four-phonon scattering, whose calculated rates are unsure once they are so high, the mean width would be 4.0%. The solution itself came to 0.92 W/(m K), as a mean over directions. That and the figures below may be far off, and count as no values. In our tests, crystals that were too anharmonic mostly came out at 0.4 to 0.9 times their measured conductivities, but CuI at 4 times. The force constants were fitted to the forces in 118 randomly displaced supercells, with Born charges found by perturbation theory with r²SCAN.", "By direction, the solution came to 0.94 W/(m K) along a, 0.90 along b and 0.96 along c, and its principal values are 0.89, 0.90 and 0.98. The lowest lies 29° from the normal to b and c.", "The heat capacity is 1.14 MJ/(m³ K). In displacements as large as classical thermal motion's, the cubic forces are 46% of the harmonic ones. The strongest bonds set that figure, which says little of a loosely held atom. Over all the modes, most of which carry little heat, the phonons' widths are on average 13.0% of their frequencies, and would be 4.0% without four-phonon scattering. Four-phonon collisions make 29% of the scattering of those that carry the heat.", "Half of the heat is carried by phonons below 35 cm⁻¹, and nine tenths below 63, in a spectrum that reaches 166. Half is carried by free paths of over 6.7 nm, in modes that hold 3.3% of the heat capacity. Half is carried by phonons that are faster than 1.5 km/s, and half by those that live longer than 3.7 ps. These medians follow whichever modes still carry the heat, so more scattering can raise them.", "By frequency, in steps of 10 cm⁻¹ from zero, the shares of the heat are 6, 15, 18, 21, 18, 10, 6 and 3%, with 3% above 80. By branch, counted from the lowest at each wavevector, the first 6 carry 29, 21, 16, 5, 5 and 4%, and the other 30 together 19%.", "These are the 8 modes with the largest shares of the heat on this mesh of 810 wavevectors, each with its number of equivalent wavevectors, its frequency, speed and lifetime, and their joint share: branch 1 at q = (0, 1/5, 0), ×2, 6 cm⁻¹, 1.3 km/s, 140 ps, 1.5%; branch 3 at q = (0, 0, 1/9), ×2, 14 cm⁻¹, 2.8 km/s, 29 ps, 1.4%; branch 3 at q = (1/9, 0, 0), ×2, 14 cm⁻¹, 2.8 km/s, 28 ps, 1.4%; branch 1 at q = (1/9, 0, −1/9), ×2, 7 cm⁻¹, 1.3 km/s, 120 ps, 1.2%; branch 1 at q = (0, 1/5, 1/9), ×4, 9 cm⁻¹, 1.5 km/s, 49 ps, 1.1%; branch 2 at q = (1/9, 0, −1/9), ×2, 7 cm⁻¹, 1.3 km/s, 110 ps, 1.1%; branch 1 at q = (1/9, 1/5, 0), ×4, 9 cm⁻¹, 1.5 km/s, 47 ps, 1.1%; branch 1 at q = (1/9, 1/5, 1/9), ×4, 12 cm⁻¹, 1.2 km/s, 50 ps, 0.7%. The modes nearest Γ also stand for the longer waves that the mesh misses, so their shares, and those of the lowest frequencies, depend on the mesh. The four-phonon rates are sampled at random, so the lifetime and share of a mode that is scattered mostly that way can be far off.", "It would be 40% higher without four-phonon scattering, the same with one isotope of each element, and the same by relaxation times. Tunnelling between modes gives 25% of it, or 0.24 W/(m K), which is left out of the shares of the heat above. Our own correction for the longest sound waves, which phono3py's mesh samples poorly, gives 5% of the conductivity. In grains of 100 nm, whose walls scatter every phonon, it is 0.83 W/(m K), or 90% as much. That includes 0.24 W/(m K) of tunnelling, which was calculated again with the walls' scattering added to the modes' widths. Of the heat in those grains, tunnelling aside, half is carried below 37 cm⁻¹ and nine tenths below 65, and the lowest three branches carry 62%. With tunnelling, the conductivity within such a grain is 0.85 W/(m K) along a, 0.81 along b and 0.87 along c. Tunnelling isn't calculated again for the mean values without four-phonon scattering and with one isotope of each element, but is held at 0.24 W/(m K).", "By the fitted force constants, the lowest optical mode at Γ is 53 cm⁻¹, with 48% of its kinetic energy on I, 31% on Br (14% on Br2) and 21% on K (12% on K2); and the lowest mode of the waves that double the cell, at the zone-boundary point q = (1, 0, 0) ≡ (0, 1, 0), is 29 cm⁻¹, with 38% of its kinetic energy on I, 37% on Br (19% on Br1) and 25% on K (18% on K1). Under 40 cm⁻¹ the fit can be off by tens of cm⁻¹, and can hide a weak instability. A mode can be low because its atoms are heavy, so these shares needn't show which atom is held most loosely.", "At 600 K its phonons are strongly damped. Heat then also shifts their frequencies, which is left out, and can change the value by a third or more. This cell is nearly made up of copies of a smaller one, whose branches it folds together, so tunnelling's share isn't settled. In our test, on structures that a learned potential relaxed and with its forces, practically pure MgO, Si and AlN in cells of 16 to 64 atoms got 11 to 25% less conductivity than in their own cells, and up to 22% of it counted as tunnelling, against under 1%.", "A separate calculation of its harmonic spectrum, by frozen waves, found no imaginary mode at its own wavevectors."]}, "run_times": {"this_property": ["Drawing of randomly displaced supercells: 1 s on 4 vCPUs (AMD EPYC).", "r²SCAN+rVV10 single point, 114 runs: from 5 s (36 atoms, 4 k-points) to 51 s (60 atoms, 4 k-points) on 16 vCPUs, summing to 22 min.", "r²SCAN+rVV10 single point, 8 runs: from 8 s (36 atoms, 2 k-points) to 12 s (60 atoms, 1 k-point) on 4 vCPUs (AMD EPYC), summing to 74 s.", "r²SCAN DFPT permittivity and Born charges with their ground state (12 atoms, 3×3×3 k-mesh, further k-points of its own for the field's response): 7 s on 16 vCPUs (AMD EPYC).", "phono3py and FourPhonon, phonon Boltzmann transport with three-phonon scattering and randomly sampled four-phonon processes, after a fit of force constants to given forces (12 atoms, 810 three-phonon q-points): 6.3 min on 16 vCPUs (AMD EPYC).", "Together these used 7.8 vCPU-hours."]}}